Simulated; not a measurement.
{"formula": "PbBrF", "space_group": "P4/nmm", "property": "the elastic constants, and the bulk, shear and Young's moduli", "method": {"name": "small strains, starting from the crystal as relaxed in revPBE+D3", "program": "our DFT code", "run_in": "revPBE+D3", "as_run": ["Our DFT code strained the relaxed crystal, in revPBE+D3."], "in_general": "The cell is strained slightly along each independent direction, its atoms are relaxed, and the elastic constants are read from the stresses, in the ground state's own method and magnetic order. The moduli are Hill's means for a dense polycrystal at 0 K. They say how a perfect crystal gives at first, and nothing of when it yields or breaks. Our DFT code, VASP or ABINIT gives the forces and stresses, and our own scripts fit the constants to them. Outside our DFT code they also relax the atoms, and they correct VASP's stress for its cutoff."}, "notes": ["Our DFT code strained the relaxed crystal, in revPBE+D3."], "values": {"bulk_modulus_in_GPa": 45, "shear_modulus_in_GPa": 18, "Young's_modulus_in_GPa": 48}, "structure": {"origin_choice": 2, "cell": {"a": 4.202, "c": 7.596}, "sites": [["Pb", "2c", 0.25, 0.25, 0.1966], ["Br", "2c", 0.25, 0.25, 0.6448], ["F", "2a", 0.75, 0.25, 0]], "relaxed_in": "revPBE+D3", "starting_structure": "a measured one from the Crystallography Open Database"}, "notes_on_the_results": {"notes": ["Elastic constants in GPa (atoms relaxed under strains of about 1%, x along a and y in the plane of a and b): C₁₁ = 72.4, C₁₂ = 39.4, C₁₃ = 36.1, C₃₃ = 49.5, C₄₄ = 20.0, C₆₆ = 29.4.", "A polycrystal, by Hill's mean: bulk modulus 45.2 GPa, shear modulus 18.3 GPa, Young's modulus 48.5 GPa, Poisson's ratio 0.32."]}, "run_times": {"this_calculation": ["Our DFT code, revPBE+D3 relaxation in a fixed cell for the elastic constants, 5 runs (6 atoms, 128 k-points): from 6 s (1 step) to 23 s (4 steps) on 4 vCPUs (AMD EPYC), summing to 79 s."]}}